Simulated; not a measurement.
{"formula": "ZnAlF6", "space_group": "R-3", "property": "optical response and colour of a metal", "method": {"name": "r²SCAN", "program": "dft", "known_error": "In our tests on 21 metals, its reflectance near 633 nm missed the measured one by 4 percentage points in the median, but by 19 to 28 in copper, TiN and AuAl₂, and in an earlier test by 38 in VN."}, "notes": ["The spectrum is that of independent particles, without local fields or spin–orbit coupling. The free electrons' damping isn't calculated, but taken as 0.1 eV. The transitions between bands are smeared by 0.1 eV, and their lifetimes, which would smooth peaks and dips, are left out.", "A reflectance is a flat surface's at normal incidence, and the colour is that of its mirror reflection in daylight. They and ε are means over polarisations. The film is free-standing and has that mean ε, and the sunlight is AM1.5G. The sphere is far smaller than the wavelength, and a value for a range is a mean over photon energy. The dip is the lowest clear local minimum from 390 to 750 nm, and its place is only rough.", "These are the figures of the magnetic order that is given, and can change much with that order. The plasma energy and colour can be far off if the moments are false.", "The lowest plasmon is taken as the first energy at which ε₁ rises through zero with an ε₂ under 2, or under 5 if that zero is sharp. The strongest peak of energy loss can lie far higher.", "The remaining notes are on the crystal's structure and ground state.", "Without a U, r²SCAN can turn an insulating oxide or halide with moments into a metal.", "r²SCAN can give a metal moments that are too large, or that the real one lacks, and can choose the wrong order."], "caution": "The crystal's structure or ground state is in some doubt; see the notes after the results.", "structure": {"cell": {"a": 4.836, "c": 13.038}, "sites": [["Zn", "3a", 0, 0, 0], ["Al", "3b", 0, 0, 0.5], ["F", "18f", 0.015, 0.3772, 0.2463]], "relaxed_in": "r²SCAN", "starting_structure": "a calculated one from the Alexandria database"}, "values": {"unscreened_plasma_energy_of_free_electrons_eV": 0.81, "least_unscreened_plasma_energy_over_polarisations_eV": 0.73, "polarisation_of_plasmon_and_onset": "across c", "lowest_plasmon_eV": 1.82, "interband_onset_eV": null, "width_of_clear_window_above_plasmon_eV": 0.0, "reflectance_percent": {"450 nm": 0, "550 nm": 5, "633 nm": 12, "650 nm": 14}, "permittivity_at_633_nm": {"ε1": 0.32, "ε2": 0.94}, "dip_in_reflectance": {"wavelength_nm": 460, "reflectance_percent": 0}, "interband_ε2": {"0.5 eV": 16, "0.75 eV": 12, "1 eV": 5.3, "1.25 eV": 3.7, "1.5 eV": 1.8, "2 eV": 0.96, "3 eV": 0.35, "5 eV": 0.02}, "colour_CIELAB": {"L*": 32, "a*": 11, "b*": 39, "C*": 41}, "sunlight_absorbed_by_an_opaque_piece_percent": 74, "daylight_through_a_10_nm_film_percent": 92, "width_of_hyperbolic_range_eV": 0.0, "absorption_of_a_small_sphere_in_water_um2_per_um3": {"400 to 700 nm": 7.2, "700 to 1350 nm": 27}, "mean_interband_ε2_from_800_to_2500_nm": 7.5}, "ground_state": {"method": "r²SCAN", "program": "dft", "energy_above_hull_meV_per_atom": 101, "magnetic_order": "ferromagnetic"}, "notes_on_the_results": {"notes": ["The free electrons' plasma energy is 0.81 eV (0.8 across c and 0.7 along c). The plasmon is given for light polarised across c, where the crystal conducts best. That polarisation's ε₁ first rises through zero at 0.34 eV, but with an ε₂ of 5.3 that is too damped to count as a plasmon. The lowest zero that is sharp, or has little loss, is the plasmon at 1.82 eV. By axis, the lowest plasmons are: 1.82 eV (a zero at 0.34 eV is too damped) across c and 1.91 eV (a zero at 0.25 eV is too damped) along c.", "Up to 8 eV, the mean ε₂ of the transitions between bands has local peaks of 17 at 0.6 eV and 0.97 at 3.4 eV. For light polarised across c, the ε₂ of the transitions between bands is already over 1 at 0.3 eV, the lowest energy that is looked at, so no onset is given. But it falls under 1 higher up. Counting only energies below 5 eV, it stays there longest from 3.44 eV, and that stretch ends at 12.78 eV. It is over 1 at the plasmon, so no clear window, in which it would stay under 1, opens there.", "At 633 nm, depending on the polarisation, it reflects 10% across c and 14% along c, a contrast of 4 points.", "Between 0.5 and 5 eV, a small sphere of it in water absorbs with its most prominent peak at 1.46 eV, where its cross-section for each volume is 51 μm² per μm³ and ε is −2.9 + 1.4i for the polarisation that absorbs most. The sphere's plasmon needs ε₁ near −3.5 and a small ε₂.", "From 0.57 eV to 0.73 eV, ε₁ is negative for one polarisation and positive for another, and that is the widest of several such stretches. But to count as hyperbolic it has to be larger in size than ε₂ in both, and no such range is 0.05 eV wide. Within that stretch it comes nearest at 0.65 eV, where ε is −5.0 + 13i across c and 8.1 + 21i along c.", "The remaining notes are on the crystal's structure and ground state.", "The Zn ions lie on a symmetry axis and, by a rough count from the net moment, may have their d level partly filled. Uniform strains that split it led to no clearly lower state, but no run started from a Jahn–Teller distortion that alternates from ion to ion. So r²SCAN could have missed a gap that needs such a distortion, or an order of the orbitals or charges."]}, "run_times": {"this_property": ["r²SCAN single point with independent-particle optics (8 atoms, 1,200 k-points, 59 bands, k·p interpolation between the k-points, spin-polarised): 41 s on 16 vCPUs (Intel Xeon)."]}}